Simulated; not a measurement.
{"title": "Condensation, on AlN(10-10), with one NH₂ on each top Al and one H on each top N: first GaMe₃ binds at N–H and loses Me as CH₄; then NH₃ replaces the grafted group's Me with NH₂, releasing CH₄ (twice); and in this step the grafted group loses NH₂ as NH₃ to another N–H", "sort": "condensation", "process": "Steps of this sort occur in a film's cross-linking during atomic layer deposition. These molecules and this surface are one of many combinations that were calculated for comparison, and need not be a working process.", "equation": "N–H* + N–Ga(NH₂)₂* → (N)₂Ga(NH₂)* + NH₃", "notation": "A star marks what is bound to the surface. The atoms before a grafted atom count the surface's hydrogens that its ligands have taken, and it may be bonded to more. Me is methyl.", "surface": "AlN(10-10), with one NH₂ on each top Al and one H on each top N, carrying the product of N–H* + GaMe₃ → N–GaMe₂* + CH₄, and then of N–GaMe₂* + NH₃ → N–GaMe(NH₂)* + CH₄, and then of N–GaMe(NH₂)* + NH₃ → N–Ga(NH₂)₂* + CH₄. Its Ga atom is bonded to one N and one NH₂ of the face's own", "molecules": ["GaMe₃, trimethylgallium (TMGa)", "NH₃, ammonia"], "series": [{"series": "on several surfaces: first GaMe₃ binds at X–H and loses Me as CH₄; then NH₃ replaces the grafted group's Me with NH₂, releasing CH₄ (twice); and in this step the grafted group loses NH₂ as NH₃ to another X–H", "what_changes": "the surface", "here": "AlN(10-10), with one NH₂ on each top Al and one H on each top N"}, {"series": "on AlN(10-10), with one NH₂ on each top Al and one H on each top N: first MMe₃ binds at N–H and loses Me as CH₄; then NH₃ replaces the grafted group's Me with NH₂, releasing CH₄ (twice); and in this step the grafted group loses NH₂ as NH₃ to another N–H", "what_changes": "the central atom M", "here": "Ga"}], "method": {"slab": "The slab was cut from the bulk crystal, with 4 bilayers and the same ending on its back. That and the lowest 2 bilayers are held. The best arrangements from annealing with the learned potential PET-MAD-S were at most 0.01 eV lower in DFT. The cell has r²SCAN+rVV10's own lattice constants. For this record DFT relaxed all but the 72 held atoms of the slab's 150 (Al₄₈GaN₆₂H₃₉), in a periodic cell of 10.56 by 9.95 Å at 118° (0.93 nm²) that is 27.5 Å high.", "dft": "Plane-wave PAW DFT in our DFT code, with a cutoff of 510 eV (around which the plane waves fade out), the Γ point alone, Gaussian smearing of 0.01 eV and a dipole correction. Each gas is one molecule in a box, at the same cutoff. Structures were converged on r²SCAN+rVV10's own forces, to 0.03 eV/Å unless a doubt says otherwise, by our optimiser, in which a learned potential only chooses the next point. Each energy is then a single point with a search for lower electronic states, magnetic ones included. The values in HSE06-D3(BJ), rev-vdW-DF2, RPBE and ωB97M-V are such single points on r²SCAN+rVV10's structures, and not those methods' own minima or saddles. RPBE has no dispersion term, so can put a state that dispersion binds, as it does a large adsorbed molecule, far too high.", "search": "Paths were searched with the potential PET-MAD (PET-MAD-S 1.6, learned from r²SCAN without spin), with D3(BJ) added. From 22 choices of reacting atoms it relaxed 194 poses with the bonds half made, tried to climb from 34 of them to saddles, and drove the bonds from 20 other starts, and found 34 paths, repeats included. The choices were of these sorts: at an NH₂ bonded to one Al and one Ga, with that group's own hydrogen; at an NH₂ bonded to one Al, with that group's own hydrogen; at an NH bonded to three Al, with that group's own hydrogen; at an NH₂ bonded to one Al and one Ga, with the proton of a neighbour, an NH₂ bonded to one Al; at an NH₂ bonded to one Al, with the proton of a neighbour, an NH₂ bonded to one Al; at an NH bonded to three Al, with the proton of a neighbour, an NH₂ bonded to one Al; at an NH₂ bonded to one Al and one Ga, with the proton of a neighbour, an NH bonded to three Al; at an NH₂ bonded to one Al, with the proton of a neighbour, an NH bonded to three Al. A second learned potential made 179 further searches for saddles. One of the lowest paths was then tried in DFT. Each saddle has a negative curvature in DFT, and was followed down on both sides. A lower path, or another reaction altogether, may exist.", "zero_point_terms": "They are harmonic, from the vibrations of 16 atoms at and around the reacting bonds, with all the others held. Each is for r²SCAN+rVV10's own states, and needn't suit a method whose value is between others."}, "known_errors": ["This sort of step hasn't been checked against measurements. Where 17 of our saddles' energies from the gas were set against experiments, mostly for small molecules on silicon and metals, r²SCAN+rVV10 was off by 0.38 eV on average (70% of their mean size), and too low in 16. On the same structures the error was 0.30 eV (55%) in rev-vdW-DF2, 0.28 eV (51%) in RPBE.", "In 97 random steps of this kind, searched with one potential, a second search with twice the tries found a path more than 0.1 eV lower, or one with no barrier, in 16, where barriers averaged 0.9 eV. Three slower ones hadn't ended, and neither search can find a mechanism that wasn't among its routes.", "On our structures, mostly of non-metals, VASP's single points repeated 133 of r²SCAN+rVV10's barriers to 0.008 eV on average (1% of their mean size), and 159 reaction energies to 0.012 eV (1%). A finer k-mesh moved such values by under 0.01 eV on average (under 1%), and by 0.17 eV at most.", "Energies are electronic ones, extrapolated to no smearing, with no zero-point, thermal or entropy terms and no spin–orbit coupling. They hold for this slab and coverage, and the slab's size wasn't varied for this case."], "doubts": ["Some of these results are doubtful; see the notes after them."], "reacting_bonds": {"site_and_mechanism": "at an NH₂ bonded to one Al and one Ga, with the proton of a neighbour, an NH₂ bonded to one Al", "bonds_to_form": ["H148–N147"], "bonds_to_break": ["N97–H148"], "pairs_that_the_search_drew_together": ["H103–N97"], "bonds_free_to_break_or_stay": ["Ga142–N147", "N102–H103"]}, "outcome": "One saddle was found on the path. The path's largest rise is from the surface before the step to the products apart.", "values": [{"quantity": "barrier", "definition": "The energy of the saddle less that of the surface before the step. The path itself starts 0.56 eV above the latter, and no barrier between those two was calculated.", "eV": {"r²SCAN+rVV10": 0.71, "HSE06-D3(BJ)": 0.74, "rev-vdW-DF2": 0.67, "RPBE": 0.67, "ωB97M-V": 0.85}, "agreement": "The slab's 4 methods with dispersion span 0.18 eV, or 25% of r²SCAN+rVV10's value.", "zero_point_term_to_add_eV": {"r²SCAN+rVV10": -0.1}}, {"quantity": "reverse barrier", "definition": "The energy of the saddle less that of the path's end.", "eV": {"r²SCAN+rVV10": 0.39, "HSE06-D3(BJ)": 0.41, "rev-vdW-DF2": 0.37, "RPBE": 0.41, "ωB97M-V": 0.5}, "agreement": "The slab's 4 methods with dispersion span 0.13 eV, or 33% of r²SCAN+rVV10's value.", "zero_point_term_to_add_eV": {"r²SCAN+rVV10": -0.12}}, {"quantity": "largest rise", "definition": "Each method's own largest rise from one state to a later one, between the reactants and the products, among the states that it calculated. In r²SCAN+rVV10 it's from the surface before the step to the products apart.", "eV": {"r²SCAN+rVV10": 1.66, "HSE06-D3(BJ)": 1.66, "rev-vdW-DF2": 1.46, "RPBE": 0.84, "ωB97M-V": 1.64}, "agreement": "The slab's 4 methods with dispersion span 0.20 eV, or 12% of r²SCAN+rVV10's value.", "zero_point_term_to_add_eV": {"r²SCAN+rVV10": -0.13}}, {"quantity": "reaction energy", "definition": "The energy of the products apart less that of the surface before the step. It's negative where the step releases energy. The surface after was relaxed from this path's end, and may not be in its lowest form.", "eV": {"r²SCAN+rVV10": 1.66, "HSE06-D3(BJ)": 1.66, "rev-vdW-DF2": 1.46, "RPBE": 0.84, "ωB97M-V": 1.64}, "agreement": "The slab's 4 methods with dispersion agree on the sign, and span 0.20 eV, or 12% of r²SCAN+rVV10's value. RPBE, without dispersion, has the same sign as r²SCAN+rVV10.", "zero_point_term_to_add_eV": {"r²SCAN+rVV10": -0.13}}, {"quantity": "reaction energy to the lowest product found", "definition": "The same equation's energy, to the lowest product of a separate search over sites and conformers, which a learned potential proposed and DFT relaxed. No path to that product was calculated. This case's series take this value. Its route or site, before it relaxed: at an NH₂ bonded to one Al and one Ga, with the proton of a neighbour, an NH₂ bonded to one Al. In it N107 is bonded to H108, Al89 and Ga142; Ga142 is bonded to N147, N107, N102 and N94.", "eV": {"r²SCAN+rVV10": 1.6, "HSE06-D3(BJ)": 1.57, "rev-vdW-DF2": 1.38, "RPBE": 0.73, "ωB97M-V": 1.58}, "agreement": "The slab's 4 methods with dispersion agree on the sign, and span 0.22 eV, or 14% of r²SCAN+rVV10's value. RPBE, without dispersion, has the same sign as r²SCAN+rVV10."}, {"quantity": "reaction energy before anything leaves", "definition": "The energy of the path's end less that of the surface before the step.", "eV": {"r²SCAN+rVV10": 0.32, "HSE06-D3(BJ)": 0.33, "rev-vdW-DF2": 0.29, "RPBE": 0.26, "ωB97M-V": 0.36}, "agreement": "The slab's 4 methods with dispersion agree on the sign, and span 0.07 eV, or 22% of r²SCAN+rVV10's value. RPBE, without dispersion, has the same sign as r²SCAN+rVV10.", "zero_point_term_to_add_eV": {"r²SCAN+rVV10": 0.02}}, {"quantity": "desorption energy of what leaves", "definition": "The energy of the products apart less that of the path's end. It includes the surface's relaxation afterwards, and no barrier to it was searched for.", "eV": {"r²SCAN+rVV10": 1.34, "HSE06-D3(BJ)": 1.33, "rev-vdW-DF2": 1.16, "RPBE": 0.58, "ωB97M-V": 1.28}, "agreement": "The slab's 4 methods with dispersion agree on the sign, and span 0.18 eV, or 13% of r²SCAN+rVV10's value. RPBE, without dispersion, has the same sign as r²SCAN+rVV10.", "zero_point_term_to_add_eV": {"r²SCAN+rVV10": -0.14}}], "rate_constants": {"about": "log₁₀ of rates in s⁻¹ over one saddle at one site, by harmonic transition-state theory. Each takes its method's energies, and r²SCAN+rVV10's quantum vibrations of the atoms that the zero-point terms cover, with those under 50 cm⁻¹ raised to that. The spread is that of the methods with dispersion. It isn't the whole error, since tunnelling, other paths, anharmonic motion and the other atoms' entropy are left out. None is given where a barrier is too low for the theory, or from a molecule that the method binds by under 3kT. They haven't been checked against measurements, and aren't rates of growth or etching.", "tables": [{"of": "From the surface before the step over the saddle. The products lie above this saddle, so the whole step can be far slower.", "rates": [{"celsius": 100, "log10_per_second": {"r²SCAN+rVV10": 4.2, "HSE06-D3(BJ)": 3.7, "rev-vdW-DF2": 4.7, "RPBE": 4.7, "ωB97M-V": 2.2}, "spread_in_decades": 2.5}, {"celsius": 200, "log10_per_second": {"r²SCAN+rVV10": 5.9, "HSE06-D3(BJ)": 5.5, "rev-vdW-DF2": 6.3, "RPBE": 6.3, "ωB97M-V": 4.3}, "spread_in_decades": 2.0}, {"celsius": 300, "log10_per_second": {"r²SCAN+rVV10": 7.0, "HSE06-D3(BJ)": 6.7, "rev-vdW-DF2": 7.4, "RPBE": 7.4, "ωB97M-V": 5.7}, "spread_in_decades": 1.7}, {"celsius": 400, "log10_per_second": {"r²SCAN+rVV10": 7.8, "HSE06-D3(BJ)": 7.5, "rev-vdW-DF2": 8.1, "RPBE": 8.1, "ωB97M-V": 6.7}, "spread_in_decades": 1.4}]}, {"of": "Backwards from the path's end over the saddle. The molecule can desorb instead, so this doesn't rank gases by how readily they react.", "rates": [{"celsius": 100, "log10_per_second": {"r²SCAN+rVV10": 8.9, "HSE06-D3(BJ)": 8.6, "rev-vdW-DF2": 9.1, "RPBE": 8.7, "ωB97M-V": 7.4}, "spread_in_decades": 1.7}, {"celsius": 200, "log10_per_second": {"r²SCAN+rVV10": 9.7, "HSE06-D3(BJ)": 9.5, "rev-vdW-DF2": 9.9, "RPBE": 9.5, "ωB97M-V": 8.6}, "spread_in_decades": 1.3}, {"celsius": 300, "log10_per_second": {"r²SCAN+rVV10": 10.3, "HSE06-D3(BJ)": 10.0, "rev-vdW-DF2": 10.4, "RPBE": 10.1, "ωB97M-V": 9.3}, "spread_in_decades": 1.1}, {"celsius": 400, "log10_per_second": {"r²SCAN+rVV10": 10.6, "HSE06-D3(BJ)": 10.5, "rev-vdW-DF2": 10.7, "RPBE": 10.5, "ωB97M-V": 9.8}, "spread_in_decades": 0.9}]}]}, "states": {"about": "All of these are r²SCAN+rVV10's, unless a key names another method. An atom's number is its place in the cell, and a bonded neighbour is any atom within about 1.3 times the sum of the covalent radii, which at a saddle can be a mere contact. Energies count from the surface before the step, with any arriving gas far away. An imaginary wavenumber is from DFT's curvature along a direction that the optimiser's model gave, so its size is a lower limit. Stiff vibrations are the harmonic ones above 1300 cm⁻¹, of the atoms around the reacting bonds alone. A slab's gap and edges are those of the whole thin slab at its k-points, surface states and underside included, so they aren't the material's own. Where a molecule has no bound empty level, its LUMO is a state of its box. The dipole is the whole cell's, and is positive where its positive end is on top.", "in_order": [{"state": "the surface before the step", "is": "a minimum", "energy_eV": 0.0, "lengths_Å": {"H148–N147": 2.3, "N97–H148": 1.01, "H103–N97": 2.16, "Ga142–N147": 1.91, "N102–H103": 1.02}, "bonded_neighbours_Å": {"N97": "H98 1.01, H148 1.01, Al85 1.82", "N102": "H115 1.02, H103 1.02, Al87 1.88, Ga142 1.99", "H103": "N102 1.02", "Ga142": "N143 1.89, N147 1.91, N94 1.97, N102 1.99", "N147": "H149 1.02, H150 1.02, Ga142 1.91", "H148": "N97 1.01"}, "bader_charges_e": {"N97": -1.54, "N102": -1.56, "H103": 0.42, "Ga142": 1.71, "N147": -1.26, "H148": 0.37}, "gap_eV": {"r²SCAN+rVV10": 4.06, "HSE06-D3(BJ)": 4.81}, "band_edges_from_the_vacuum_eV": {"r²SCAN+rVV10": {"highest_filled": -5.06, "lowest_empty": -1.0}, "HSE06-D3(BJ)": {"highest_filled": -5.72, "lowest_empty": -0.91}}, "dipole_e_Å": 0.09}, {"state": "the path's start", "is": "a minimum", "energy_eV": 0.56, "lengths_Å": {"H148–N147": 1.96, "N97–H148": 1.04, "H103–N97": 1.1, "Ga142–N147": 1.94, "N102–H103": 1.65}}, {"state": "the saddle", "is": "a saddle", "energy_eV": 0.71, "lengths_Å": {"H148–N147": 1.37, "N97–H148": 1.27, "H103–N97": 1.04, "Ga142–N147": 1.98, "N102–H103": 1.94}, "angles_deg": {"N97–H148–N147": 165, "Ga142–N147–H148": 101}, "imaginary_wavenumber_per_cm": 1013, "bonded_neighbours_Å": {"N97": "H98 1.02, H103 1.04, H148 1.27, Al85 1.90", "N102": "H115 1.02, Al87 1.81, Ga142 1.89", "H103": "N97 1.04", "Ga142": "N102 1.89, N143 1.90, N147 1.98, N94 2.00", "N147": "H150 1.02, H149 1.03, Ga142 1.98", "H148": "N97 1.27"}, "bader_charges_e": {"N97": -1.5, "N102": -1.73, "H103": 0.44, "Ga142": 1.69, "N147": -1.3, "H148": 0.5}, "gap_eV": {"r²SCAN+rVV10": 3.75, "HSE06-D3(BJ)": 4.46}, "dipole_e_Å": 0.14}, {"state": "the path's end", "is": "a minimum", "energy_eV": 0.32, "lengths_Å": {"H148–N147": 1.03, "N97–H148": 2.02, "H103–N97": 1.03, "Ga142–N147": 2.05, "N102–H103": 2.01}, "bonded_neighbours_Å": {"N97": "H98 1.01, H103 1.03, Al85 1.85", "N102": "H115 1.01, Al87 1.81, Ga142 1.87", "H103": "N97 1.03", "Ga142": "N102 1.87, N143 1.89, N94 1.96, N147 2.05", "N147": "H150 1.01, H148 1.03, H149 1.05, Ga142 2.05", "H148": "N147 1.03"}, "bader_charges_e": {"N97": -1.57, "N102": -1.72, "H103": 0.41, "Ga142": 1.7, "N147": -1.24, "H148": 0.45}, "gap_eV": {"r²SCAN+rVV10": 3.73, "HSE06-D3(BJ)": 4.4}, "dipole_e_Å": 0.25}, {"state": "the surface after the step", "is": "a minimum", "lengths_Å": {"H103–N97": 1.02, "N102–H103": 2.14}, "stiff_vibrations_per_cm": [1531, 1554, 3432, 3543, 3571, 3582, 3656], "bonded_neighbours_Å": {"N97": "H98 1.01, H103 1.02, Al85 1.83", "N102": "H115 1.01, Ga142 1.81, Al87 1.82", "H103": "N97 1.02", "Ga142": "N102 1.81, N143 1.82, N94 1.91"}, "bader_charges_e": {"N97": -1.56, "N102": -1.68, "H103": 0.39, "Ga142": 1.62}, "gap_eV": {"r²SCAN+rVV10": 3.87, "HSE06-D3(BJ)": 4.65}, "band_edges_from_the_vacuum_eV": {"r²SCAN+rVV10": {"highest_filled": -5.04, "lowest_empty": -1.17}, "HSE06-D3(BJ)": {"highest_filled": -5.69, "lowest_empty": -1.04}}, "dipole_e_Å": 0.12}, {"state": "the leaving gas", "is": "a molecule of NH₃", "lengths_Å": {"H148–N147": 1.01}, "stiff_vibrations_per_cm": [1671, 1671, 3473, 3593, 3594], "bonded_neighbours_Å": {"N147": "H150 1.01, H148 1.01, H149 1.01", "H148": "N147 1.01"}, "bader_charges_e": {"N147": -1.05, "H148": 0.35}, "homo_lumo_gap_eV": {"r²SCAN+rVV10": 6.23, "HSE06-D3(BJ)": 6.76}}]}, "structures": {"about": "Positions in Å of the reacting groups and the atoms that hold them, with the vacuum along +z. The slab is periodic in its plane, so two bonded atoms may be printed a cell apart. The minima and saddles are r²SCAN+rVV10's.", "the path's start": "Al85 -2.13 7.32 17.46; Al87 0.60 8.78 17.53; N94 2.03 6.05 17.53; N97 -1.76 7.14 19.34; H98 -2.54 7.39 19.94; N102 0.68 8.25 19.27; H103 -0.89 7.79 19.49; H115 1.09 8.95 19.89; Ga142 1.63 6.60 19.42; N143 3.26 6.89 20.38; N147 0.35 5.37 20.16; H148 -1.33 6.26 19.69; H149 0.53 4.37 20.04; H150 0.28 5.52 21.16", "the saddle": "Al85 -2.12 7.30 17.50; Al87 0.61 8.78 17.54; N94 2.03 6.05 17.54; N97 -1.72 6.97 19.33; H98 -2.54 6.98 19.93; N102 0.75 8.31 19.28; H103 -1.09 7.76 19.59; H115 1.23 9.01 19.83; Ga142 1.66 6.66 19.40; N143 3.25 6.83 20.42; N147 0.26 5.49 20.17; H148 -0.88 6.12 19.74; H149 0.34 4.48 20.00; H150 0.27 5.61 21.18", "the path's end": "Al85 -2.13 7.29 17.53; Al87 0.60 8.77 17.55; N94 2.04 6.04 17.53; N97 -1.81 6.87 19.30; H98 -2.60 7.00 19.93; N102 0.79 8.24 19.28; H103 -1.06 7.50 19.61; H115 1.14 8.95 19.91; Ga142 1.79 6.68 19.38; N143 3.37 6.84 20.41; N147 0.55 5.34 20.32; H148 -0.40 5.72 20.16; H149 0.56 4.34 20.01; H150 0.74 5.37 21.31"}, "notes_on_the_results": {"doubts": ["The path's start lies 0.56 eV above the surface before the step. No path up to it was converged, so a higher saddle may lie there.", "The path starts where N102–H103 parted already. No path up to there was converged, so a higher saddle may come first."]}, "run_times": ["search for the lowest product with the learned potential PET-MAD and D3(BJ), 4 runs (150 to 157 atoms): 520 to 817 s each on 16 vCPUs (AMD EPYC, Intel Xeon).", "first guesses at the step's saddles with the learned potential PET-MAD and D3(BJ), 4 runs (150 to 157 atoms): 360 to 545 s each on 16 vCPUs (AMD EPYC, Intel Xeon).", "relaxations with a learned potential, and not DFT, 4 runs (146 to 152 atoms): 12 to 55 s each on one shared H100.", "checks of the proposed structures with the learned potential PET-MAD and D3(BJ), 5 runs (150 to 157 atoms): 37 to 70 s each on 8 vCPUs (AMD EPYC, Intel Xeon).", "r²SCAN+rVV10 relaxation in our DFT code, with the learned potential PET-MAD choosing the steps, 20 runs (144 to 152 atoms): 28 to 134 s each on 16 vCPUs (AMD EPYC, Intel Xeon).", "r²SCAN+rVV10 single point in our DFT code, with a search for lower electronic states, 24 runs (144 to 152 atoms): 32 to 262 s each on 16 vCPUs (AMD EPYC, AMD EPYC 9755, Intel Xeon, Intel Xeon 6975P-C, Intel Xeon Platinum 8488C).", "r²SCAN+rVV10 relaxation of a molecule in our DFT code, with the learned potential PET-MAD choosing the steps, 3 runs (4 to 13 atoms): 14 to 26 s each on 8 vCPUs (AMD EPYC).", "r²SCAN+rVV10 single point of a molecule in our DFT code, with a search for lower electronic states, 3 runs (4 to 13 atoms): 14 to 27 s each on 8 vCPUs (AMD EPYC).", "relaxations with the learned potential PET-MAD and D3(BJ), 3 runs (146 to 152 atoms): 123 to 194 s each on 16 vCPUs (AMD EPYC, Intel Xeon).", "search for the step's paths with the learned potential PET-MAD and D3(BJ) (150 atoms): 5,585 s on 16 vCPUs (AMD EPYC).", "searches for saddles and their ends with a learned potential, and not DFT, 3 runs (150 atoms): 29 to 215 s each on one shared H100.", "turning groups about their bonds, with no energies: 3 s on 4 vCPUs (AMD EPYC).", "r²SCAN+rVV10 search for saddles and their ends in our DFT code, with the learned potential PET-MAD choosing the steps (150 atoms): 1,232 s on 16 vCPUs (Intel Xeon).", "rev-vdW-DF2 single point in our DFT code, with a search for lower electronic states, 2 runs (146 to 150 atoms): 29 s each on 16 vCPUs (AMD EPYC).", "RPBE single point in our DFT code, with a search for lower electronic states, 2 runs (146 to 150 atoms): 23 to 24 s each on 16 vCPUs (Intel Xeon).", "HSE06-D3(BJ) single point in our DFT code, with a search for lower electronic states, 2 runs (146 to 150 atoms): 14 to 17 s each on one H100.", "ωB97M-V single point in our DFT code, with a search for lower electronic states, 2 runs (146 to 150 atoms): 22 to 23 s each on one H100.", "rev-vdW-DF2 single point of a molecule in our DFT code, with a search for lower electronic states (4 atoms): 19 s on 8 vCPUs (AMD EPYC 9755).", "RPBE single point of a molecule in our DFT code, with a search for lower electronic states (4 atoms): 10 s on 8 vCPUs (AMD EPYC 9755).", "HSE06-D3(BJ) single point of a molecule in our DFT code, with a search for lower electronic states (4 atoms): 15 s on 8 vCPUs (AMD EPYC 9755).", "ωB97M-V single point of a molecule in our DFT code, with a search for lower electronic states (4 atoms): 60 s on 8 vCPUs (AMD EPYC 9755).", "rev-vdW-DF2 single points on 3 structures in our DFT code, with a search for lower electronic states (150 atoms): 74 s on 16 vCPUs (AMD EPYC).", "RPBE single points on 3 structures in our DFT code, with a search for lower electronic states (150 atoms): 57 s on 16 vCPUs (AMD EPYC).", "HSE06-D3(BJ) single points on 3 structures in our DFT code, with a search for lower electronic states (150 atoms): 36 s on one H100.", "ωB97M-V single points on 3 structures in our DFT code, with a search for lower electronic states (150 atoms): 87 s on one H100.", "r²SCAN+rVV10 force constants by finite differences in our DFT code, 4 runs (146 to 150 atoms): 279 to 741 s each on 16 vCPUs (AMD EPYC, Intel Xeon).", "r²SCAN+rVV10 force constants by finite differences in our DFT code (4 atoms): 57 s on 8 vCPUs (AMD EPYC 9755)."]}